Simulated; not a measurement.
{"formula": "LuFe2", "space_group": "Fd-3m", "property": "relaxed structure and ground state", "method": {"name": "BEEF-vdW", "program": "VASP 6.6.1", "in_general": "The crystal is relaxed with density functional theory in VASP, a plane-wave PAW code, using BEEF-vdW, a nonlocal van der Waals functional that was trained on molecules, solids and surfaces, with spin. DFT starts from a learned potential's guess (PET-MAD or PET-OMat) where that lies near the starting structure, and from the starting structure too where the guess goes far. A few collinear magnetic orders are tried wherever a moment survives, and the relaxation keeps the starting symmetry unless such an order lowers it. All this is at 0 K, for perfectly ordered crystals, without zero-point energy, spin–orbit coupling or a Hubbard U. VASP gives the energies, forces and stresses, and our own optimiser moves the atoms and the cell, with the stress corrected for the finite cutoff."}, "values": {"volume_Å3_per_atom": 15.69, "density_g_per_cm3": 10.11, "formation_energy_eV_per_atom": -0.14, "band_gap_eV": 0.0, "magnetic_order": "ferromagnetic", "net_spin_moment_μB_per_formula_unit": 3.39, "largest_atomic_spin_moment_μB": 2.12}, "structure": {"origin_choice": 2, "cell": {"a": 7.221}, "sites": [["Lu", "8a", 0.125, 0.125, 0.125], ["Fe", "16d", 0.5, 0.5, 0.5]], "relaxed_in": "BEEF-vdW", "starting_structure": "a calculated one from the Materials Project", "before_relaxation": {"space_group": "Fd-3m", "origin_choice": 2, "cell": {"a": 7.204}, "sites": [["Lu", "8a", 0.125, 0.125, 0.125], ["Fe", "16d", 0.5, 0.5, 0.5]]}}, "notes_on_the_results": {"notes": ["Relaxed LuFe₂: space group Fd-3m, 6 atoms in the primitive cell, 15.69 Å³ per atom, 10.11 g/cm³", "Neighbours: Lu has 12 Fe at 2.99 Å and 4 Lu at 3.13 Å. Fe has 6 Fe at 2.55 Å and 6 Lu at 2.99 Å [icosahedron].", "Formation energy: −0.140 eV per atom, from hcp Lu (space group P6_3/mmc) and ferromagnetic bcc Fe (space group Im-3m).", "Magnetism: ferromagnetic, with a net moment of 3.39 μB per formula unit (μ₀M = 0.840 T). The moments within atomic spheres, whose radii are about 0.4 of each atom's shortest bond and so grow with it, are Lu −0.34, Fe 2.12 μB. The opposed moments on Lu are too small to count in the order's name, and over 0.5 μB they would make it ferrimagnetic.", "This is the lowest state found from 12 collinear starts. On the structure relaxed from parallel spins, rougher runs with fewer k-points give the states these energies in meV per Fe, by the share of Fe–Fe pairs that are opposed: parallel, 0; 1/4 at 2.55 Å and half at 4.42 Å, +93; 1/3 at 2.55 Å and 2/3 at 4.42 Å, +114; 2/3 at 2.55 Å and 2/3 at 4.42 Å (1.7 μB on Fe), +217. With each relaxed and with the full k-points, the best other state lies 89 meV per Fe higher. The list leaves out further states, from +225 up.", "Band gap (BEEF-vdW): none, so it is a metal. The density of states at the Fermi level, averaged over about 0.1 eV, is 0.96 per eV per atom. Its spin polarisation is 15%, in favour of the minority spin."]}, "run_times": {"this_calculation": ["VASP, BEEF-vdW single point, 15 runs: from 31 s (6 atoms, 6×6×6 k-mesh, light settings) to 7.6 min (12 atoms, 256 k-points, spin-polarised) on 16 vCPUs, summing to 43 min.", "The learned potential PET-OMat, finite-difference Hessian to precondition DFT's relaxation, 3 runs: from 7 s to 8 s (both of those: 12 atoms) on 4 vCPUs (AMD EPYC), summing to 23 s.", "VASP, BEEF-vdW relaxation, 3 runs (spin-polarised): from 3.4 min (6 atoms, 6×6×6 k-mesh, 3 steps) to 21 min (12 atoms, 108 k-points, 4 steps) on 16 vCPUs, summing to 42 min.", "VASP, BEEF-vdW single point with band energies (6 atoms, 8×8×8 k-mesh, bands at 68 k-points, spin-polarised): 2.9 min on 16 vCPUs (Intel Xeon).", "Together these used 23 vCPU-hours."]}}